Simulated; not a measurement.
{"formula": "Sr2Pd6Ge", "space_group": "C2/m", "property": "Bader charges", "method": {"name": "r²SCAN, with Bader's analysis of the density", "program": "our DFT code", "known_error": "In our tests on over 100 crystals, our DFT code's and VASP's mean charges of an element differed by 0.01 e in the median, and by about 0.3 e at most, in perchlorates, where our DFT code's match a calculation with all the electrons."}, "notes": ["Sites are numbered by element in the order of the structure's list, and are given only where an element's atoms differ by 0.05 e or more.", "A Bader charge is not an oxidation state: in a salt it's usually smaller, and in an alloy it also counts how the atoms share the space.", "Our own script averages the atoms' charges, and gives any maximum of the density on a bond between two like atoms of a non-metal or metalloid to those atoms.", "Electrons between the atoms, as in an electride, count as an atom's unless the density has a maximum there."], "structure": {"cell": {"a": 10.046, "b": 5.778, "c": 6.14, "beta": 105.5}, "sites": [["Sr", "4i", 0.3617, 0, 0.1692], ["Pd", "4i", 0.1155, 0, 0.6893], ["Pd", "8j", 0.1385, 0.2543, 0.3127], ["Ge", "2a", 0, 0, 0]], "relaxed_in": "r²SCAN", "starting_structure": "a calculated one from the Alexandria database"}, "values": {"mean_charges_e": {"Sr": 1.36, "Pd": -0.49, "Ge": 0.25}, "charges_of_unlike_sites_e": {"Pd1": -0.46, "Pd2": -0.51}, "mean_basin_volumes_Å3": {"Sr": 17.1, "Pd": 20.3, "Ge": 15.7}}, "ground_state": {"method": "r²SCAN", "program": "our DFT code", "energy_above_hull_meV_per_atom": 24, "magnetic_order": "none"}, "notes_on_the_results": {"notes": ["The remaining notes are on the crystal's structure and ground state.", "The crystal lies 24 meV per atom above another structure of this formula, one built by analogy with a form of Ac₂Pd₆Ge, in space group Fm-3m."]}, "run_times": {"this_property": ["Our DFT code, r²SCAN single point with Bader charges (9 atoms, 540 k-points): 16 s on 16 vCPUs (AMD EPYC)."]}}